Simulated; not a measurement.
{"formula": "Sr2TiTaO6", "space_group": "P-1", "property": "magnetic ordering temperature, exchange couplings and magnons", "method": {"name": "r²SCAN+U (U = 1.4 eV on Ti) fit to collinear orders' energies, with a classical Monte Carlo", "program": "The DFT code and UppASD 6.0.2", "known_error": "On oxides and fluorides with a U it was mostly too low, and came within a quarter of the measured ordering temperature for 7 of 9 in our first test but only 1 of 11 in a second, where it gave 0.1 to 2 times the measured one, and it was far too high for a ferromagnetic iodide."}, "notes": ["These values belong to the calculated collinear order, which may well not be the real one, and another order would have others.", "The couplings are from the energies of collinear orders, with the relaxed crystal held. 21 runs were made, in cells of up to 40 atoms. The k-meshes have 36 to 72 points.", "The Curie–Weiss temperature is much rougher than an ordering temperature, and can have the wrong sign where couplings compete.", "A coupling's neighbours are the number of such pairs that an atom of its first site has, on average.", "With the same couplings, quantum spins S would have mean-field and Curie–Weiss temperatures (S + 1)/S times as large as these classical ones.", "With a U the couplings and magnons may still be too strong. Classical spins order too low, which can hide that in the temperature.", "The values leave out spin–orbit coupling.", "The remaining notes are on the crystal's structure and ground state.", "r²SCAN+U can choose the wrong magnetic order, or give one to a crystal that really has none.", "A U can give moments to a compound with one d electron that really has none, as it does the metal SrVO₃, and VO₂, whose ions really pair.", "With a U, an order of the d orbitals can distort a crystal far more than it really does."], "caution": "Some of these results are doubtful; see the notes after them.", "structure": {"cell": {"a": 5.579, "b": 5.627, "c": 5.638, "alpha": 119.51, "beta": 90.93, "gamma": 118.82}, "sites": [["Sr", "2i", 0.252, 0.5034, 0.7491], ["Ti", "1a", 0, 0, 0], ["Ta", "1f", 0.5, 0, 0.5], ["O", "2i", 0.1977, 0.9722, 0.2742], ["O", "2i", 0.2652, 0.5108, 0.2784], ["O", "2i", 0.2997, 0.0144, 0.7887]], "relaxed_in": "r²SCAN+U (U = 1.4 eV on Ti)", "starting_structure": "a calculated one from the Alexandria database"}, "values": {"neel_temperature_K": null, "mean_field_temperature_K": null, "curie_weiss_temperature_K": -85, "model_keeps_the_order": null, "magnon_bandwidth_meV": null, "mean_spins_with_what_they_induce_μB": {"Ti": 1.0}, "chief_couplings": [{"pair": "Ti–Ti", "distance_Å": 5.63, "neighbours": 2, "spins": "opposed", "J_meV": -0.54}, {"pair": "Ti–Ti", "distance_Å": 5.67, "neighbours": 2, "spins": "opposed", "J_meV": -4.33}, {"pair": "Ti–Ti", "distance_Å": 5.67, "neighbours": 2, "spins": "opposed", "J_meV": -0.66}, {"pair": "Ti–Ti", "distance_Å": 5.7, "neighbours": 2, "spins": "opposed", "J_meV": -4.11}, {"pair": "Ti–Ti", "distance_Å": 7.87, "neighbours": 2, "spins": "parallel", "J_meV": -0.5}, {"pair": "Ti–Ti", "distance_Å": 8.09, "neighbours": 2, "spins": "parallel", "J_meV": -0.79}]}, "ground_state": {"method": "r²SCAN+U", "program": "dft", "energy_above_hull_meV_per_atom": 0, "magnetic_order": "antiferromagnetic"}, "notes_on_the_results": {"notes": ["They are fitted to E = −Σ J e·e over pairs of unit vectors, so a positive J favours parallel spins. There are 8 couplings, out to 8.1 Å, which take in those of longer bonds. Of the couplings, 2 are too small to tell from none, and taken as none. The fit has no separate term for one bond within that reach, at 8.00 Å, so its coupling is either missing or taken in by others. The fit misses the energies by 0.38 meV per spin, where those energies span 19 meV per spin. With only 7 of the couplings it misses by 0.73, so the others may be standing in for something else, and the results are rough.", "All of one atom's couplings add up to: Ti +16.7 meV. In such a sum each counts as positive where it favours this order. In the model, parallel spins lie 19 meV per spin above this order, with the structure held.", "Cooled in UppASD, the model ends in a spiral or canted state, 0.16 meV per spin below this order. That gain is 1.9% of the cooled state's energy. In that state the Ti–Ti pairs at 5.67 Å that are opposed in this order have a mean cosine of −0.81, and the Ti–Ti pairs at 7.87 Å that are parallel in this order have a mean cosine of −0.22. The gain is under twice what the fit misses its own energies by, so it doesn't show which state is really lower.", "In a classical Monte Carlo (UppASD) the cooled state orders at 39 K, against 66 K in mean field. Since that state isn't the collinear order that was calculated, neither of its temperatures is given as a value.", "The remaining notes are on the crystal's structure and ground state.", "The crystal's relaxation began in space group Fm-3m with 10 atoms in the primitive cell, and didn't keep that symmetry."]}, "run_times": {"this_property": ["r²SCAN+U single point, 21 runs (spin-polarised): from 12 s (20 atoms, 72 k-points) to 79 s (40 atoms, 36 k-points) on 16 vCPUs (AMD EPYC), summing to 16 min.", "UppASD, classical Heisenberg Monte Carlo temperature scan with the model's ground state (2 spins and 12 couplings per cell, supercells of some thousands of spins): 53 s on 16 vCPUs (AMD EPYC).", "Together these used 4.6 vCPU-hours."]}}